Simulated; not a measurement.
{"formula": "LuRh2", "space_group": "Fd-3m", "property": "surface energy and work function", "of": {"face": "(1 1 1)", "termination": "half a plane of Rh, with Lu at 0.54 Å beneath it as cut"}, "method": {"name": "r²SCAN on a slab", "program": "dft", "known_error": "In our r²SCAN tests, work functions were 0.2 eV too low on average and up to 0.7 (37 faces of 16 crystals), and five elements' mean surface energies within 21% of measurement; compounds' are untested."}, "notes": ["The surface stress is rough: in our test on one face of a metal, it went from 0.8 to 1.9 N/m with the mesh and the thickness.", "The cut leaves half of one plane on each side, and a face that ends in a whole plane can have very different values.", "The cut breaks 37.8 Lu–Rh (3.07 Å), 12.6 Lu–Lu (3.21 Å) and 12.6 Rh–Rh (2.62 Å) bonds per nm², for the two new faces together.", "The slab is bare and stoichiometric. A learned potential (PET-OMat) chose its cut and starting positions, from which r²SCAN relaxed it. A reconstruction may have been missed, and no other thickness was tried."], "values": {"surface_energy_J_per_m2": 2.09, "work_function_eV": 3.13, "tensile_surface_stress_averaged_over_directions_N_per_m": 2.6, "outer_atoms_move_out_from_slab_middle_A": {"Rh": -0.03}}, "structure": {"origin_choice": 2, "cell": {"a": 7.415}, "sites": [["Lu", "8a", 0.125, 0.125, 0.125], ["Rh", "16d", 0.5, 0.5, 0.5]], "relaxed_in": "r²SCAN", "starting_structure": "a measured one from the Crystallography Open Database", "slab": {"atoms": 48, "thickness_A": 17.1, "surface_cell": {"a": 5.24, "b": 9.08, "gamma": 90.0}}}, "ground_state": {"method": "r²SCAN", "program": "dft", "energy_above_hull_meV_per_atom": 0, "magnetic_order": "none"}, "notes_on_the_results": {"notes": ["Another cut of this face gives 2.18 J/m², as the mean of its two sides.", "Another cut of this face gives 2.05 J/m², as the mean of its two sides."]}, "run_times": {"this_property": ["The learned potential PET-OMat, first guess at the structure, which DFT may not use (6 atoms): 8 s on 4 vCPUs (AMD EPYC).", "The learned potential PET-OMat, screening and relaxations of candidate slabs, 3 runs (at most 112 atoms): from 37 s (1 face) to 2.6 min (7 faces) on 16 vCPUs, summing to 4.2 min.", "r²SCAN relaxation in a fixed cell, 8 runs (cell with vacuum): from 21 s (24 atoms, 49 k-points, 4 steps) to 3.0 min (60 atoms, 21 k-points, 6 steps) on 16 vCPUs, summing to 11 min.", "r²SCAN single point, 12 runs: from 27 s (12 atoms, 1,152 k-points) to 2.6 min (48 atoms, 66 k-points, cell with vacuum) on 16 vCPUs, summing to 17 min.", "r²SCAN single point, 3 runs (6 atoms): from 64 s (1,936 k-points) to 1.8 min (1,914 k-points) on 4 vCPUs (Intel Xeon), summing to 4.1 min.", "Together these used 8.8 vCPU-hours.", "These runs were for 8 cuts of its faces together."]}}